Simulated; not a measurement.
{"material": "amorphous Ge₃₁As₁₃Te₄₄Se₁₂", "family": "selector and phase-change alloys", "design": {"base": "Te", "second": "Se", "second_percent": 12, "third": "Ge", "third_percent": 31, "fourth": "As", "fourth_percent": 13}, "nominal_atomic_percent": {"As": 13.0, "Ge": 31.0, "Se": 12.0, "Te": 44.0}, "method": "One cell of this glass, which learned potentials quenched from the melt and DFT then relaxed. One cell's values scatter about the glass's. The melts were cooled under a load, which was chosen to bring six trial glasses near their measured densities. So fast a quench leaves more disorder than a real glass has, and the composition may really crystallise or unmix. The cells were relaxed in r²SCAN+rVV10 at one k-point, without spin, first by VASP and then more tightly by our DFT code, which moved this cell's atoms by up to 0.07 Å. The density, the neighbours, the spectrum and HSE06's levels are our DFT code's, of the cells as it left them. The moduli, the formation energy and any dielectric constant are VASP's, of the cells as VASP had left them. A cell counts as relaxed if no force is over 0.15 eV/Å. A learned potential proposes how the ions follow a strain or a field, and directions in which it slides are pinned. That can leave one cell's modulus a fifth too high. The moduli are Voigt's averages, an upper bound. Neighbours are counted within 0.4 Å of the sum of their covalent radii but not across four-membered rings, and their means are over the atoms. The mean bond length averages each kind of bond's median. The formation energy is from the elements' crystals and molecules, whose runs had their own cutoff and k-meshes, with no correction. The electrons' responses are plain r²SCAN's. The spectrum is our DFT code's, of independent electrons on a 2×2×2 mesh, with the empty bands raised by HSE06's shift. Tauc's line is fitted where α is 100,000 to 400,000 per cm. The index is at 1550 nm, from that spectrum alone. The index leaves out the defects' absorption, below the Tauc gap or under 0.25 eV in r²SCAN. From that cut up to the foot of the range of Tauc's fit, or to 0.2 eV above the cut if that is higher, ε₂ is capped by a curve of Tauc's form, (1 − cut/E)², which is scaled to meet the spectrum there, so that ε₂ falls to zero with no step. That shape is a choice. The cut, and the share of ε₂ that the cap keeps, are the whole glass's. A nearly gapless cell's index can be a fifth from the others'. In plain r²SCAN this cell's gap is 0.32 eV at Γ, but 0.16 eV on the spectrum's mesh, so a gap at Γ overstates its band gap.", "check_against_measurements": {"summary": "Against measurements on chalcogenide films and glasses, this method's mean error, and its root-mean-square error in a change, were: density 3% low and 4% (32 cases, and 1 with no value); Young's modulus 14% low and 20% (32 cases); index 7% high and 11% (18 cases); dielectric constant κ 4% high and 24% (8 cases, and 2 with no value); Tauc gap 22% low and 29% (27 cases). Over amorphous materials of all sorts, they were 1% high and 2% for 50 bond lengths, and 1% high and 13% for 53 coordination numbers. Between like materials the Tauc gap did no better than predicting no change. There were too few cases to judge dielectric constant κ. No formation energy or thermal conductivity was compared. The check didn't have the cap on the spectrum, or our DFT code's relaxation, spectra and levels, so the errors with those are untested.", "properties": {"density": {"bar": "met", "least_change_taken_as_resolved": "10%"}, "Young's modulus": {"bar": "missed, with an error in a change of 20%, against a bar of 13% and 44% for predicting no change", "least_change_taken_as_resolved": "22%"}, "refractive index": {"bar": "missed, with an error in a change of 11%, against a bar of 3.5% and 22% for predicting no change", "least_change_taken_as_resolved": "13%"}, "mean bond length": {"bar": "missed, with an error in a change of 2.7% among films, against a bar of 2% and 22% for predicting no change", "least_change_taken_as_resolved": "4%"}, "mean coordination number": {"bar": "missed, with an error in a change of 13% (15% among films), against a bar of 10% and 69% for predicting no change", "least_change_taken_as_resolved": "17%"}}, "failed": {"Tauc gap, between like materials": "an error in a change of 29%, against a bar of 9% and 24% for predicting no change"}}, "atoms_in_the_cell": {"As": 12, "Ge": 30, "Se": 12, "Te": 43}, "density_g_per_cm3": 5.218, "youngs_modulus_gpa": null, "mean_coordination": 2.763, "mean_bond_length_angstrom": 2.582, "formation_energy_ev_per_atom": 0.027, "refractive_index": 4.064, "tauc_gap_ev": 0.67, "bulk_modulus_gpa": null, "shear_modulus_gpa": null, "hse06_gap_between_levels_at_gamma_ev": 0.459, "failures": ["It gave no response to a field. As VASP had left it, its gap in r²SCAN is under 0.25 eV, which is too narrow for a finite field."], "structure_from_the_learned_potential": {"cubic_cell_side_angstrom": 14.347, "positions_angstrom": {"As": [[6.208, 6.843, 3.443], [10.792, 1.769, 3.832], [9.178, 2.281, 11.783], [12.564, 3.781, 9.139], [11.421, 13.034, 1.165], [4.557, 12.724, 2.943], [9.265, 11.818, 1.08], [3.919, 13.642, 0.722], [7.229, 2.316, 13.344], [2.373, 0.734, 5.312], [12.306, 6.999, 3.441], [11.092, 0.898, 0.088]], "Ge": [[1.651, 0.171, 1.176], [8.215, 9.615, 12.06], [9.965, 12.51, 8.579], [1.42, 1.882, 11.864], [8.944, 5.812, 12.388], [10.187, 9.717, 5.61], [0.195, 6.019, 1.31], [2.87, 12.604, 11.648], [0.529, 0.947, 9.323], [12.281, 7.026, 11.687], [4.785, 5.997, 10.807], [6.955, 4.763, 13.581], [3.627, 7.804, 6.161], [5.86, 5.689, 7.173], [8.917, 11.76, 12.995], [11.066, 0.554, 8.38], [4.52, 0.671, 3.979], [8.769, 1.449, 0.792], [9.5, 6.289, 5.465], [1.325, 6.105, 9.794], [6.622, 12.199, 10.302], [5.574, 14.209, 7.093], [2.411, 12.018, 3.95], [2.112, 2.478, 1.996], [14.334, 8.195, 12.607], [0.505, 10.47, 1.254], [12.884, 11.073, 11.091], [3.609, 8.416, 3.736], [7.606, 8.592, 0.758], [8.608, 3.675, 9.739]], "Se": [[2.999, 4.466, 9.973], [3.641, 5.423, 6.338], [6.979, 13.057, 12.512], [4.695, 4.936, 13.04], [0.039, 3.085, 7.802], [1.254, 7.962, 0.331], [12.175, 6.094, 1.151], [8.809, 2.73, 2.795], [6.511, 1.006, 5.24], [1.641, 9.758, 3.497], [13.348, 10.306, 13.276], [9.258, 5.972, 10.024]], "Te": [[0.7, 12.295, 10.104], [10.694, 4.018, 13.072], [6.027, 3.903, 9.228], [7.323, 0.022, 9.011], [12.383, 8.956, 9.666], [7.482, 4.622, 5.426], [1.296, 2.999, 4.426], [5.924, 8.318, 7.291], [5.461, 11.669, 6.314], [13.363, 0.084, 6.998], [7.481, 13.647, 1.542], [12.617, 11.798, 7.789], [3.201, 11.384, 13.96], [0.168, 0.058, 13.425], [12.343, 9.769, 2.19], [7.791, 5.918, 1.492], [0.297, 13.21, 2.993], [1.265, 3.968, 0.028], [11.579, 4.868, 4.977], [3.857, 6.236, 2.385], [10.917, 12.798, 11.602], [9.803, 2.742, 7.563], [2.088, 8.292, 11.0], [12.358, 1.491, 10.53], [1.46, 8.881, 7.174], [4.264, 11.228, 9.917], [9.908, 8.077, 13.339], [5.824, 9.547, 3.002], [12.672, 10.299, 4.932], [10.861, 13.503, 3.689], [6.0, 8.709, 12.954], [13.907, 4.886, 11.259], [8.728, 11.822, 6.092], [3.377, 1.23, 7.693], [0.56, 6.287, 3.847], [2.627, 11.871, 6.545], [0.226, 6.408, 7.448], [12.472, 2.187, 1.866], [4.739, 2.498, 2.118], [10.032, 7.869, 7.486], [8.158, 10.168, 9.521], [9.328, 8.177, 3.627], [3.788, 0.697, 11.684]]}}, "structure_relaxed_by_dft": {"cubic_cell_side_angstrom": 14.466, "positions_angstrom": {"As": [[6.144, 6.808, 3.367], [11.018, 1.914, 3.826], [9.216, 2.347, 11.895], [12.565, 3.747, 9.361], [11.449, 13.124, 1.291], [4.601, 12.833, 2.885], [9.259, 11.966, 1.183], [3.894, 13.812, 0.741], [7.328, 2.423, 13.529], [2.387, 0.647, 5.388], [12.394, 7.03, 3.409], [11.164, 0.806, 0.111]], "Ge": [[1.64, 0.229, 1.262], [8.238, 9.727, 12.254], [9.93, 12.632, 8.803], [1.489, 1.925, 12.018], [9.024, 5.936, 12.509], [10.243, 9.822, 5.634], [0.172, 6.073, 1.232], [2.99, 12.826, 11.734], [0.563, 0.847, 9.652], [12.523, 7.171, 11.752], [4.767, 5.942, 10.882], [7.047, 4.874, 13.663], [3.618, 7.76, 6.167], [5.893, 5.608, 7.215], [8.874, 11.905, 13.195], [11.125, 0.59, 8.805], [4.542, 0.619, 4.041], [8.884, 1.513, 0.845], [9.542, 6.396, 5.573], [1.401, 6.018, 9.828], [6.666, 12.255, 10.485], [5.627, 14.261, 7.216], [2.463, 12.04, 3.866], [2.122, 2.542, 2.063], [0.157, 8.334, 12.531], [0.332, 10.507, 1.006], [12.879, 11.242, 10.736], [3.646, 8.506, 3.73], [7.697, 8.698, 0.749], [8.611, 3.744, 9.862]], "Se": [[3.037, 4.336, 10.009], [3.7, 5.357, 6.301], [6.814, 13.024, 12.751], [4.76, 4.94, 13.179], [14.094, 3.155, 7.67], [1.228, 8.095, 0.277], [12.266, 6.098, 1.094], [9.002, 2.82, 2.83], [6.525, 0.953, 5.34], [1.71, 9.84, 3.29], [14.033, 10.602, 12.919], [9.13, 6.083, 10.133]], "Te": [[0.862, 12.677, 10.17], [10.756, 4.082, 13.085], [6.056, 3.809, 9.247], [7.363, 14.463, 9.178], [12.844, 8.769, 9.647], [7.636, 4.62, 5.548], [1.301, 2.932, 4.528], [5.88, 8.204, 7.489], [5.502, 11.735, 6.385], [13.361, 0.262, 7.304], [7.566, 13.876, 1.639], [12.513, 11.98, 7.765], [3.174, 11.573, 14.058], [0.221, 0.084, 13.593], [12.281, 9.813, 2.062], [7.922, 6.036, 1.496], [0.358, 13.392, 3.142], [1.364, 4.044, 0.014], [11.704, 5.053, 5.068], [3.851, 6.54, 2.067], [10.791, 12.952, 11.807], [10.054, 2.879, 7.816], [2.371, 8.134, 10.988], [12.569, 1.554, 10.895], [1.417, 8.805, 7.158], [4.322, 11.338, 10.022], [10.013, 8.19, 13.474], [5.999, 9.506, 3.121], [12.611, 10.619, 4.722], [10.988, 13.764, 3.823], [6.043, 8.693, 13.095], [14.105, 4.989, 11.422], [8.759, 11.856, 6.237], [3.423, 1.141, 7.769], [0.465, 6.156, 3.791], [2.67, 11.839, 6.463], [0.252, 6.324, 7.488], [12.606, 2.167, 1.781], [4.77, 2.484, 2.232], [10.241, 7.972, 7.535], [8.213, 10.205, 9.69], [9.403, 8.245, 3.689], [3.899, 0.788, 11.88]]}}, "structure_as_vasp_had_left_it": {"cubic_cell_side_angstrom": 14.477, "positions_angstrom": {"As": [[6.141, 6.803, 3.376], [11.035, 1.914, 3.828], [9.222, 2.339, 11.895], [12.581, 3.762, 9.386], [11.462, 13.12, 1.297], [4.616, 12.85, 2.88], [9.266, 11.965, 1.198], [3.913, 13.84, 0.735], [7.337, 2.41, 13.538], [2.378, 0.643, 5.395], [12.391, 7.032, 3.401], [11.184, 0.791, 0.108]], "Ge": [[1.654, 0.24, 1.255], [8.239, 9.725, 12.271], [9.916, 12.647, 8.828], [1.497, 1.947, 12.009], [9.028, 5.933, 12.518], [10.247, 9.829, 5.643], [0.166, 6.079, 1.225], [2.989, 12.848, 11.739], [0.57, 0.881, 9.62], [12.517, 7.218, 11.731], [4.765, 5.938, 10.895], [7.052, 4.865, 13.675], [3.616, 7.763, 6.176], [5.896, 5.606, 7.222], [8.872, 11.905, 13.218], [11.127, 0.595, 8.833], [4.542, 0.621, 4.052], [8.901, 1.506, 0.842], [9.553, 6.395, 5.589], [1.399, 6.016, 9.833], [6.662, 12.254, 10.508], [5.633, 14.266, 7.23], [2.474, 12.05, 3.857], [2.127, 2.552, 2.069], [0.153, 8.356, 12.53], [0.326, 10.52, 1.001], [12.902, 11.281, 10.745], [3.647, 8.51, 3.737], [7.696, 8.695, 0.757], [8.612, 3.743, 9.866]], "Se": [[3.03, 4.325, 10.027], [3.7, 5.356, 6.309], [6.807, 13.021, 12.779], [4.762, 4.925, 13.193], [14.144, 3.184, 7.729], [1.219, 8.103, 0.269], [12.27, 6.086, 1.084], [9.02, 2.821, 2.826], [6.527, 0.957, 5.355], [1.713, 9.849, 3.286], [14.094, 10.643, 12.906], [9.12, 6.088, 10.138]], "Te": [[0.874, 12.708, 10.154], [10.767, 4.078, 13.085], [6.054, 3.798, 9.25], [7.374, 14.466, 9.202], [12.883, 8.815, 9.626], [7.643, 4.618, 5.551], [1.294, 2.936, 4.532], [5.883, 8.205, 7.5], [5.51, 11.739, 6.388], [13.348, 0.241, 7.297], [7.578, 13.885, 1.65], [12.524, 11.99, 7.756], [3.177, 11.599, 14.071], [0.23, 0.099, 13.595], [12.288, 9.797, 2.059], [7.925, 6.028, 1.506], [0.368, 13.408, 3.134], [1.374, 4.056, 0.013], [11.718, 5.05, 5.076], [3.846, 6.541, 2.069], [10.78, 12.963, 11.817], [10.057, 2.876, 7.819], [2.379, 8.13, 10.994], [12.591, 1.552, 10.913], [1.419, 8.815, 7.17], [4.318, 11.342, 10.033], [10.02, 8.187, 13.497], [6.004, 9.51, 3.127], [12.617, 10.627, 4.724], [11.002, 13.769, 3.829], [6.041, 8.684, 13.107], [14.1, 5.018, 11.442], [8.762, 11.867, 6.243], [3.424, 1.143, 7.778], [0.457, 6.169, 3.786], [2.671, 11.861, 6.457], [0.253, 6.326, 7.486], [12.627, 2.158, 1.779], [4.778, 2.498, 2.252], [10.264, 7.978, 7.55], [8.216, 10.206, 9.702], [9.401, 8.246, 3.702], [3.91, 0.8, 11.876]]}}, "notes_on_the_results": {"why_null": "Values of youngs_modulus_gpa, bulk_modulus_gpa and shear_modulus_gpa that aren't known to be sound are left out."}, "run_times": ["melt and quench on a learned NEP in LAMMPS, and an anneal on PET-MAD-S 1.6, 6 runs (97 to 103 atoms): 847 to 1,373 s each on 4 vCPUs (AMD EPYC).", "r²SCAN+rVV10 relaxation in our DFT code, 6 runs (97 to 103 atoms): 97 to 148 s each on 8 vCPUs (AMD EPYC).", "r²SCAN optical spectrum and HSE06 levels in our DFT code, 6 runs (97 to 103 atoms): 128 to 193 s each on 16 vCPUs (AMD EPYC, Intel Xeon)."]}